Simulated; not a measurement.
{"formula": "HfZrTiNi2Pd2As4", "space_group": "Pm", "property": "electric field gradients and quadrupole couplings", "method": {"name": "r²SCAN", "program": "our DFT code", "known_error": "In our tests on 74 crystals, 83 quadrupole couplings of various elements lay typically 10% from the measured ones, and within 25% four times in five, though small ones can be far off."}, "notes": ["The gradients are for atoms at rest. Vzz is the tensor's principal value of largest size. A coupling is the size of eQVzz/h, for the isotope's tabulated quadrupole moment Q (Stone, IAEA, INDC(NDS)-0833, 2021). A site's number counts its element's sites in the structure's order.", "Spin–orbit coupling is left out, which can move the gradients at and beside Hf. In our tests it moved some heavy elements' by next to nothing, and Bi's in Bi₂Se₃ by over half."], "caution": "Some of these results are doubtful; see the notes after them.", "values": {"sites": {"Hf": {"Vzz_1e21_V_per_m2": -11.3, "asymmetry": 0.46, "isotope": "177Hf", "quadrupole_coupling_size_MHz": 918, "highest_NQR_line_MHz": 193}, "Zr": {"Vzz_1e21_V_per_m2": 4.95, "asymmetry": 0.7, "isotope": "91Zr", "quadrupole_coupling_size_MHz": 21.1, "highest_NQR_line_MHz": 5.86}, "Ti": {"Vzz_1e21_V_per_m2": -1.5, "asymmetry": 0.11, "isotope": "49Ti", "quadrupole_coupling_size_MHz": 8.96, "highest_NQR_line_MHz": 1.92}, "Ni1": {"Vzz_1e21_V_per_m2": -1.79, "asymmetry": 0.53, "isotope": "61Ni", "quadrupole_coupling_size_MHz": 7.01, "highest_NQR_line_MHz": 3.67}, "Ni2": {"Vzz_1e21_V_per_m2": 2.97, "asymmetry": 0.08, "isotope": "61Ni", "quadrupole_coupling_size_MHz": 11.6, "highest_NQR_line_MHz": 5.82}, "Pd1": {"Vzz_1e21_V_per_m2": null}, "Pd2": {"Vzz_1e21_V_per_m2": null}, "As1": {"Vzz_1e21_V_per_m2": -14.3, "asymmetry": 0.62, "Vzz_axis": "towards a neighbouring Hf", "isotope": "75As", "quadrupole_coupling_size_MHz": 108, "highest_NQR_line_MHz": 57.3}, "As2": {"Vzz_1e21_V_per_m2": -5.45, "asymmetry": 0.54, "Vzz_axis": "along b", "isotope": "75As", "quadrupole_coupling_size_MHz": 41.0, "highest_NQR_line_MHz": 21.5}, "As3": {"Vzz_1e21_V_per_m2": 6.25, "asymmetry": 0.74, "Vzz_axis": "at 28° to its shortest bond (to Ni)", "isotope": "75As", "quadrupole_coupling_size_MHz": 47.0, "highest_NQR_line_MHz": 25.6}, "As4": {"Vzz_1e21_V_per_m2": 11.0, "asymmetry": 0.14, "Vzz_axis": "towards a neighbouring Pd", "isotope": "75As", "quadrupole_coupling_size_MHz": 82.9, "highest_NQR_line_MHz": 41.6}}}, "structure": {"cell": {"a": 6.491, "b": 3.834, "c": 7.342, "beta": 91.04}, "sites": [["Hf", "1a", 0, 0, 0], ["Zr", "1b", 0.4447, 0.5, 0.5124], ["Ti", "1a", 0.5144, 0, 0.1265], ["Ni", "1a", 0.5968, 0, 0.7693], ["Ni", "1b", 0.3549, 0.5, 0.8782], ["Pd", "1a", 0.1187, 0, 0.3836], ["Pd", "1b", 0.819, 0.5, 0.256], ["As", "1a", 0.222, 0, 0.7118], ["As", "1a", 0.7269, 0, 0.4592], ["As", "1b", 0.2398, 0.5, 0.1784], ["As", "1b", 0.7214, 0.5, 0.9161]], "relaxed_in": "r²SCAN", "starting_structure": "a calculated one from the Open Quantum Materials Database"}, "ground_state": {"method": "r²SCAN", "program": "our DFT code", "energy_above_hull_meV_per_atom": 21, "magnetic_order": "none"}, "notes_on_the_results": {"notes": ["In 10²¹ V/m², Vzz comes out as −3.36 (asymmetry 0.46) at Pd1 and +2.48 (asymmetry 0.06) at Pd2. That isn't given as a value, since it's what is left of large parts that cancel, on which our codes have disagreed.", "By Löwdin's projections, As1's p orbital along the axis of Vzz holds 1.37 electrons, and the two across it 1.24 each on average; As3's p orbital along the axis of Vzz holds 1.28 electrons, and the two across it 1.32 each on average; As4's p orbital along the axis of Vzz holds 1.22 electrons, and the two across it 1.33 each on average. These counts move charge from anions to cations, so they compare only between sites with like neighbours, and to about 0.03 electron. In our tests an imbalance of under 0.2 electron followed the gradient poorly.", "The gradient at Ni1 and Ni2 is less sure than the known error says. In our repeats of gradients over 0.3 × 10²¹ V/m² that passed our other checks, our DFT code's and VASP's sizes differed by over a quarter at 17 of 48 sites of Ni and 12 of 44 of Ir, against 4% of all others.", "At Hf, Zr, Ti, Ni1 and Ni2, a coarser mesh of k-points may change the gradient by up to a quarter, or by 0.04 × 10²¹ V/m² where it is small."]}, "run_times": {"this_property": ["Our DFT code, r²SCAN single point with electric field gradients, 2 runs (11 atoms): 15 s (480 k-points) and 30 s (1,008 k-points) on 16 vCPUs (AMD EPYC).", "Our DFT code, r²SCAN single point (11 atoms, 480 k-points): 48 s on 16 vCPUs (Intel Xeon).", "Together these used 25 vCPU-minutes."]}}